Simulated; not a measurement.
{"molecule": "MgBr", "what": "The cross section and rate for the ionisation of magnesium monobromide by electrons, with its polarisability, in the gas", "formula": "BrMg", "about": "Each species is calculated as one molecule in vacuum, in its lowest form found. Molecules are chosen to fill series, and some have never been made.", "series": ["The ions of MBr, in the gas", "The ions of MgX, in the gas"], "method": {"structure": "The lowest form found of the neutral, a doublet, from starts that the learned potential OrbMol-v2 proposed. It was relaxed in ωB97X-D3(BJ), in PySCF.", "cross_section": "The binary-encounter-Bethe (BEB) model of Kim and Rudd (Phys. Rev. A 50, 3954), a formula with no fitted constant, on the binding and kinetic energies of Hartree–Fock orbitals from PySCF 2.15.1. Those are in def2-TZVP. The level with the largest share (96%) of the orbital that ωB97X-D3(BJ)'s ion lacks is moved to ωB97M-V's vertical ionisation energy, as is any that lies above that, and the others keep Hartree–Fock's energies, which are often too deep. The rates depend strongly on those levels, so they're rougher than the peak. It's the total over all the ions that a collision gives, but leaves out excitation followed by autoionisation. Orbitals of like energies are listed together. Atoms beyond Ne have that basis uncontracted, and SBKJC core potentials, after Huo and Kim (Chem. Phys. Lett. 319, 576). Ionisation from those cores is left out.", "on_G₀W₀'s_levels": "The same sum, on ωB97X-D3(BJ)'s orbitals in that basis, with their binding energies from PySCF's G₀W₀ (density-fitted, by analytic continuation), and with no level moved. Each estimates a band of the photoelectron spectrum, without spin–orbit coupling, though beyond about 20 eV a real band often breaks up into satellites. Levels that DFT puts deeper than 40 eV only keep DFT's energies, and are marked so. A level's make-up is Löwdin's, in the free atoms' orbitals. Each spin has levels of its own, which only roughly stand for the ion's multiplets.", "dipole_and_polarisability": "ωB97M-V without its VV10 term, in PySCF, with all electrons in x2c-TZVPPall and diffuse functions. The polarisability is the electronic part alone, from the dipole in small static fields."}, "checks_against_measurements": ["On 13 measured peak cross sections of main-group molecules (etchants, CO2 and halides of Si, Ga, Ge and Sn), BEB on Hartree–Fock's levels is off by a mean of 1.54 Å² (20.6%), and it misses the limits that were set beforehand (20% in values, 50% in their differences, and 85% of those with the right sign). Its mean signed error is -9.8%, and its largest is 3.71 Å². Its differences between related molecules are 38% off, and 10 of the 11 that are clearly not zero have the right sign. On those 13, BEB on G₀W₀'s levels is off by 22.7%, and misses the limits too. On 7 more (alcohols, oxides of nitrogen and C2H2), which are too few to judge, the two are off by 12.5% and 20.6%, or 16.1% and 19.5% with a rough value for SiMe4.", "The rates, and the cross sections away from the peak, aren't checked.", "On 240 measured photoelectron bands up to 20 eV, of 50 small closed-shell molecules with no metal (matched in order), G₀W₀ is off by a mean of 0.24 eV (1.6%) and at most 1.0 eV, which passes the limit of 3% that was set beforehand. On 58 measured first bands of closed shells, many with heavy atoms, G₀W₀ is off by a mean of 0.15 eV (1.3%) and at most 0.5 eV, which passes the limit of 3% that was set beforehand. Radicals' aren't checked.", "On 16 measured polarisabilities (of hydrides, halides, three metallocenes and OsO4), ωB97M-V is off by a mean of 0.31 Å³ (3.6%), which passes the limit of 6% that was set beforehand, as do its trends. It had no case like this one, so this counts as unchecked."], "vertical_ionisation_energy_eV": {"ωB97M-V": 7.59, "PBE0-D3(BJ)": 7.77, "r²SCAN-D4": 7.75, "B2GP-PLYP-D3(BJ)": 7.7, "CCSD(T)": 7.66}, "Hartree–Fock_orbitals_[binding_eV,kinetic_eV,electrons]": [[7.8, 6.3, 1, "moved to the ionisation energy"], [10.6, 16.6, 4], [11.7, 15.8, 1], [12.2, 15.2, 1], [26.6, 13.0, 2]], "BEB_cross_section_Å²": {"8 eV": 0.11, "10 eV": 0.648, "12 eV": 1.54, "15 eV": 3.27, "20 eV": 5.28, "30 eV": 7.15, "50 eV": 7.92, "70 eV": 7.59, "100 eV": 6.8, "200 eV": 4.81, "500 eV": 2.59, "1000 eV": 1.52}, "its_peak": {"eV": 48, "Å²": 7.92}, "BEB_rate_coefficient_for_Maxwellian_electrons_m³_per_s": {"kT = 2 eV": {"value": 8.5e-16, "with_the_methods'_highest_and_lowest_ionisation_energies": [7.7e-16, 8.5e-16]}, "kT = 3 eV": {"value": 4.7e-15, "with_the_methods'_highest_and_lowest_ionisation_energies": [4.4e-15, 4.7e-15]}, "kT = 5 eV": {"value": 2.2e-14, "with_the_methods'_highest_and_lowest_ionisation_energies": [2.1e-14, 2.2e-14]}, "kT = 10 eV": {"value": 8.1e-14, "with_the_methods'_highest_and_lowest_ionisation_energies": [8e-14, 8.1e-14]}}, "on_G₀W₀'s_levels": {"G₀W₀_levels_[binding_eV,kinetic_eV,electrons,make-up]": [[7.9, 6.7, 1, "72% Mg 3s"], [10.3, 16.8, 4, "99% Br 4p"], [11.3, 15.6, 1, "88% Br 4p"], [11.7, 15.0, 1, "82% Br 4p"], [22.8, 13.2, 2, "96% Br 4s"]], "BEB_cross_section_Å²": {"8 eV": 0.0293, "10 eV": 0.513, "12 eV": 1.6, "15 eV": 3.42, "20 eV": 5.49, "30 eV": 7.51, "50 eV": 8.31, "70 eV": 7.95, "100 eV": 7.12, "200 eV": 5.03, "500 eV": 2.7, "1000 eV": 1.58}, "its_peak": {"eV": 48, "Å²": 8.31}, "BEB_rate_coefficient_for_Maxwellian_electrons_m³_per_s": {"kT = 2 eV": 8e-16, "kT = 3 eV": 4.7e-15, "kT = 5 eV": 2.2e-14, "kT = 10 eV": 8.5e-14}, "agreement": "Its first level, at 7.88 eV, is 4% above ωB97M-V's vertical ionisation energy without its spin–orbit shift. Its peak is 5% above that on Hartree–Fock's levels, and its rate at kT = 3 eV is within 1% of theirs."}, "in_ωB97M-V": {"dipole_moment_D": 3.62, "mean_polarisability_Å³": 10.5}, "atoms_in_ωB97X-D3(BJ)_Å": "Mg 0.000 0.000 0.000; Br 0.041 0.824 2.202", "run_times": ["ωB97X-D3(BJ) relaxations of a neutral species, with its vibrations, and its single points in four functionals and with spin–orbit coupling, and its ions at that structure, its Hartree–Fock orbitals and its dipole in small fields, in PySCF (2 atoms): 72 s on 4 vCPUs (AMD EPYC).", "ωB97X-D3(BJ) single points of a neutral and its cation, with the neutral's Hartree–Fock orbitals and G0W0 levels, in PySCF (2 atoms): 18 s on 4 vCPUs (AMD EPYC)."]}